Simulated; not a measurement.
{"formula": "Ti5CoGa4", "space_group": "P4/mmm", "property": "magnetic ground state among collinear orders", "method": {"name": "r²SCAN", "program": "dft", "known_error": "On metals of V to Ni other than oxides and halides in our tests, it told rightly whether a magnet has a net moment or is an antiferromagnet in 82 of 96, made strong magnets' net moments 14% too large on average, and gave moments to 13 of 22 that have no magnetic order. Its competing phases and elements may have used any of our builds. Put on one zero, their energies agreed within 0.13 meV per atom in nine of ten, but about one magnetic run in fifty ended in another state."}, "notes": ["The moments are spins alone, and a site's is that within a sphere whose radius is about 0.4 of its atom's shortest bond.", "A label such as Ti2 counts that element's sites, in the structure's order.", "r²SCAN puts the magnetic metals Cr, Fe and Co too low in energy beside many of their compounds, so one that has been made can seem unstable, most of all where that element is among its competing phases.", "Plain r²SCAN's moments in the antiferromagnetic metals that we tested were about right where the measured ones are large, but 1 to 2 μB too high where those are about 2 μB or less. Plain r²SCAN also gives moments, small or large, to many metals that have no magnetic order."], "caution": "Some of these results are doubtful; see the notes after them.", "values": {"magnetic_order": "antiferromagnetic", "kind_of_order_is_decided_in_this_method": false, "net_moment_μB_per_formula_unit": 0.0, "site_moments_μB": {"Ti2": [0.05, -0.05], "Ti3": [0.08, -0.08], "Co": [1.18, -1.18]}, "list_of_orders": [{"order": "parallel spins", "energy_meV_per_magnetic_atom": 0}, {"order": "the ground state's order (spins opposed in none of the Co–Co pairs at 2.82 Å and all at 18.91 Å)", "energy_meV_per_magnetic_atom": 1.5}, {"order": "spins opposed in half of the Co–Co pairs at 2.82 Å and all at 18.91 Å", "energy_meV_per_magnetic_atom": 5.2}, {"order": "spins opposed in half of the Co–Co pairs at 2.82 Å and none at 18.91 Å", "energy_meV_per_magnetic_atom": 6.5}, {"order": "spins opposed in all of the Co–Co pairs at 2.82 Å and all at 18.91 Å", "energy_meV_per_magnetic_atom": 12.4}]}, "structure": {"cell": {"a": 2.819, "c": 18.915}, "sites": [["Ti", "1a", 0, 0, 0], ["Ti", "2g", 0, 0, 0.2077], ["Ti", "2g", 0, 0, 0.415], ["Co", "1d", 0.5, 0.5, 0.5], ["Ga", "2h", 0.5, 0.5, 0.1038], ["Ga", "2h", 0.5, 0.5, 0.3105]], "relaxed_in": "r²SCAN", "starting_structure": "a calculated one from the Alexandria database"}, "ground_state": {"method": "r²SCAN", "program": "dft", "energy_above_hull_meV_per_atom": 49}, "notes_on_the_results": {"notes": ["By their coarse meshes of k-points, the list's energies can be several meV off.", "The magnetic order is undecided, since the lowest states are too close to rank with confidence. One of them has a net moment of 0.9 μB per formula unit, and the values are for another. Spins are parallel out to 18.05 Å, and opposed in 1/5 of the Co–Co pairs at 18.91 Å and in all at 19.12 Å. The spins form alternating (001) layers, 18.9 Å apart.", "This is the lowest state found from ten collinear starts. The list's distances and energies, per Co, are from rougher runs with fewer k-points, on the structure relaxed from parallel spins. With the full k-points, and relaxed only where that promised a gain, this state lies 0.4 meV per Co below parallel spins. Relaxing this order promised next to no gain, so its structure is the one to which the parallel start relaxed. The list leaves out further states, from +12.7 up."]}}